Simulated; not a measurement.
{"material": "amorphous Si₅₃Ge₃₀Al₁₇ oxide", "family": "silicate glasses and oxynitrides", "design": {"base": "Si", "second": "Ge", "second_percent": 30, "third": "Al", "third_percent": 17, "fourth": null, "fourth_percent": 0, "nitrogen": 0}, "nominal_atomic_percent": {"Al": 5.83, "Ge": 10.29, "O": 65.69, "Si": 18.18}, "method": "One cell of this glass, which learned potentials quenched from the melt and DFT then relaxed. One cell's values scatter about the glass's. Springs kept the hot anions from pairing. So fast a quench leaves more disorder than a real glass has, and the composition may really crystallise or unmix. VASP then calculated the cells in r²SCAN+rVV10 at one k-point, without spin. A cell counts as relaxed if no force is over 0.15 eV/Å. A learned potential proposes how the ions follow a strain or a field, and directions in which it slides are pinned. That can leave one cell's modulus a fifth too high. The moduli are Voigt's averages, an upper bound. Neighbours are counted within 1.32 times the cation's usual distance to its three nearest anions, and their means are over the cations. The mean bond length averages each kind of bond's median. The formation energy is from the elements' crystals and molecules, whose runs had their own cutoff and k-meshes, with no correction. The electrons' responses are plain r²SCAN's. The spectrum is of independent electrons on a finer mesh, with the empty bands raised by HSE06's shift. Tauc's line is fitted where α is 30,000 to 200,000 per cm, and no gap is given where it ends well below the cells' lowest transitions. The index is at 633 nm, from ε∞ in a finite field, with that spectrum's dispersion.", "check_against_measurements": {"summary": "Against measurements on dense films and bulk glasses of oxides and oxynitrides, this method's mean error, and its root-mean-square error in a change, were: density 1% low and 5% (45 cases); Young's modulus 18% low and 21% (29 cases); index 1% high and 3% (34 cases); dielectric constant κ 3% low and 37% (76 cases); Tauc gap 13% low and 23% (31 cases, and 1 with no value). Over amorphous materials of all sorts, they were 1% high and 2% for 50 bond lengths, and 1% high and 13% for 53 coordination numbers. No formation energy or thermal conductivity was compared.", "properties": {"density": {"bar": "met", "least_change_taken_as_resolved": "12%"}, "Young's modulus": {"bar": "missed, with an error in a change of 21% (23% among films), against a bar of 11% and 64% for predicting no change", "least_change_taken_as_resolved": "26%"}, "refractive index": {"bar": "missed, with an error in a change of 4.1% among films, against a bar of 3.5% and 19% for predicting no change", "least_change_taken_as_resolved": "7%"}, "dielectric constant κ": {"bar": "missed, with an error in a change of 37% (45% among films), against a bar of 15% and 90% for predicting no change", "least_change_taken_as_resolved": "57%"}, "Tauc gap": {"bar": "missed, with an error in a change of 23%, against a bar of 9% and 39% for predicting no change", "least_change_taken_as_resolved": "26%"}, "mean bond length": {"bar": "missed, with an error in a change of 2.7% among films, against a bar of 2% and 22% for predicting no change", "least_change_taken_as_resolved": "4%"}, "mean coordination number": {"bar": "missed, with an error in a change of 13% (15% among films), against a bar of 10% and 69% for predicting no change", "least_change_taken_as_resolved": "17%"}}}, "atoms_in_the_cell": {"Al": 6, "Ge": 10, "O": 65, "Si": 18}, "density_g_per_cm3": 2.646, "youngs_modulus_gpa": 60.559, "mean_coordination": 4.029, "mean_bond_length_angstrom": 1.679, "formation_energy_ev_per_atom": -2.591, "static_dielectric_constant": 4.643, "refractive_index": 1.511, "tauc_gap_ev": 5.273, "bulk_modulus_gpa": 37.226, "shear_modulus_gpa": 24.64, "electronic_dielectric_constant": 2.254, "hse06_gap_between_levels_at_gamma_ev": 5.412, "failures": [], "structure_from_the_learned_potential": {"cubic_cell_side_angstrom": 11.537, "positions_angstrom": {"Al": [[7.311, 7.927, 5.33], [8.733, 4.297, 7.721], [4.212, 0.006, 2.52], [9.368, 2.231, 2.551], [1.368, 1.24, 2.462], [2.47, 1.009, 0.05]], "Ge": [[5.033, 9.446, 6.357], [4.541, 0.831, 5.707], [7.239, 0.33, 2.146], [3.282, 7.348, 4.46], [7.628, 0.578, 5.343], [5.832, 7.127, 2.65], [8.343, 10.882, 10.745], [7.056, 8.258, 10.261], [6.987, 4.262, 10.058], [3.993, 4.837, 9.508]], "O": [[7.827, 7.836, 0.24], [4.288, 8.634, 4.975], [11.435, 5.729, 5.849], [0.716, 9.507, 9.961], [2.32, 8.725, 0.521], [4.534, 4.557, 5.983], [4.752, 6.19, 3.934], [5.678, 11.466, 1.593], [7.946, 5.44, 10.921], [10.212, 2.897, 1.24], [11.136, 0.998, 5.908], [7.17, 4.594, 8.363], [8.698, 11.484, 6.567], [1.918, 4.999, 4.11], [10.615, 10.363, 5.153], [6.452, 6.509, 5.93], [10.493, 8.235, 8.45], [8.327, 0.545, 9.484], [6.923, 9.968, 10.271], [9.213, 6.052, 1.614], [2.665, 11.053, 10.776], [10.17, 0.965, 3.387], [7.68, 1.995, 2.294], [6.201, 1.059, 6.226], [0.726, 1.275, 0.699], [1.026, 0.045, 3.647], [10.825, 10.736, 7.98], [3.862, 3.543, 8.358], [2.457, 7.63, 2.974], [7.829, 2.812, 10.505], [3.487, 2.107, 6.241], [4.98, 8.564, 7.824], [2.006, 4.291, 6.633], [8.868, 4.595, 5.909], [8.269, 2.229, 5.073], [8.405, 11.259, 0.909], [0.51, 3.689, 11.125], [6.662, 4.362, 4.437], [2.196, 4.429, 1.488], [4.096, 10.892, 6.55], [10.367, 1.762, 10.425], [3.097, 8.644, 9.601], [4.672, 7.896, 1.638], [3.992, 6.294, 8.55], [2.883, 2.598, 11.065], [7.912, 7.66, 8.82], [9.146, 3.951, 3.385], [6.593, 5.919, 1.658], [2.326, 6.808, 5.795], [7.045, 7.888, 3.593], [8.985, 7.494, 6.268], [5.471, 7.585, 10.215], [5.341, 4.439, 10.551], [9.705, 5.828, 7.741], [6.727, 9.43, 5.977], [4.509, 0.781, 4.019], [7.496, 11.244, 3.831], [2.646, 5.147, 10.553], [0.97, 2.777, 3.129], [9.736, 9.893, 10.346], [9.594, 6.31, 4.203], [3.449, 10.015, 2.573], [2.963, 0.979, 1.746], [11.423, 5.158, 2.612], [9.314, 2.805, 8.278]], "Si": [[10.851, 9.659, 9.205], [1.256, 4.299, 2.795], [8.113, 3.732, 4.67], [1.476, 5.414, 5.612], [3.204, 8.636, 1.875], [11.177, 0.228, 4.411], [9.891, 5.404, 2.891], [2.083, 3.939, 11.463], [8.968, 2.017, 9.637], [4.333, 7.794, 9.059], [2.204, 9.524, 10.622], [5.628, 5.383, 5.182], [11.193, 2.41, 0.103], [3.479, 3.605, 6.8], [10.308, 11.253, 6.532], [9.23, 7.395, 7.984], [9.84, 6.033, 5.81], [7.886, 6.286, 0.737]]}}, "structure_relaxed_by_dft": {"cubic_cell_side_angstrom": 11.516, "positions_angstrom": {"Al": [[7.302, 7.924, 5.316], [8.721, 4.288, 7.7], [4.213, 0.005, 2.513], [9.348, 2.226, 2.555], [1.371, 1.225, 2.453], [2.479, 1.012, 0.044]], "Ge": [[5.035, 9.436, 6.348], [4.516, 0.832, 5.695], [7.225, 0.33, 2.148], [3.282, 7.332, 4.452], [7.6, 0.56, 5.35], [5.829, 7.096, 2.64], [8.312, 10.867, 10.726], [7.026, 8.24, 10.252], [6.978, 4.251, 10.031], [3.99, 4.84, 9.484]], "O": [[7.798, 7.823, 0.256], [4.319, 8.594, 4.968], [11.412, 5.726, 5.842], [0.705, 9.489, 9.959], [2.325, 8.717, 0.516], [4.523, 4.546, 5.978], [4.739, 6.162, 3.92], [5.668, 11.456, 1.57], [7.945, 5.439, 10.876], [10.182, 2.878, 1.235], [11.125, 1.008, 5.899], [7.152, 4.58, 8.332], [8.684, 11.471, 6.58], [1.929, 4.992, 4.118], [10.594, 10.345, 5.163], [6.436, 6.512, 5.92], [10.462, 8.237, 8.421], [8.31, 0.536, 9.448], [6.883, 9.956, 10.271], [9.205, 6.021, 1.596], [2.664, 11.037, 10.747], [10.15, 0.96, 3.386], [7.656, 2.0, 2.309], [6.175, 1.048, 6.238], [0.735, 1.277, 0.694], [1.03, 0.033, 3.642], [10.813, 10.741, 7.986], [3.857, 3.532, 8.349], [2.451, 7.61, 2.963], [7.826, 2.801, 10.487], [3.455, 2.106, 6.218], [5.013, 8.577, 7.833], [1.991, 4.293, 6.642], [8.855, 4.584, 5.896], [8.247, 2.214, 5.082], [8.402, 11.259, 0.909], [0.51, 3.689, 11.12], [6.653, 4.356, 4.428], [2.208, 4.442, 1.491], [4.059, 10.865, 6.522], [10.357, 1.749, 10.399], [3.084, 8.627, 9.566], [4.671, 7.875, 1.628], [3.984, 6.287, 8.506], [2.882, 2.607, 11.049], [7.878, 7.658, 8.803], [9.136, 3.935, 3.382], [6.584, 5.877, 1.649], [2.321, 6.813, 5.796], [7.049, 7.855, 3.579], [8.956, 7.496, 6.252], [5.443, 7.553, 10.208], [5.332, 4.434, 10.534], [9.673, 5.829, 7.721], [6.731, 9.439, 5.955], [4.52, 0.793, 4.003], [7.472, 11.209, 3.829], [2.64, 5.156, 10.528], [0.992, 2.765, 3.117], [9.703, 9.869, 10.335], [9.569, 6.298, 4.192], [3.46, 9.99, 2.581], [2.963, 0.968, 1.738], [11.41, 5.136, 2.613], [9.307, 2.794, 8.251]], "Si": [[10.825, 9.646, 9.196], [1.272, 4.294, 2.801], [8.099, 3.715, 4.665], [1.471, 5.419, 5.619], [3.205, 8.616, 1.871], [11.16, 0.221, 4.408], [9.877, 5.391, 2.884], [2.085, 3.95, 11.447], [8.958, 2.005, 9.609], [4.329, 7.781, 9.032], [2.203, 9.507, 10.595], [5.616, 5.373, 5.178], [11.172, 2.405, 0.101], [3.462, 3.599, 6.792], [10.294, 11.248, 6.537], [9.195, 7.396, 7.966], [9.816, 6.03, 5.8], [7.875, 6.266, 0.728]]}}, "run_times": ["melt and quench on the learned potential PET-MAD-S 1.6 (with VASP's single points, to correct its pressure), 6 runs (99 to 102 atoms): 8,138 to 25,279 s each on 4 vCPUs (AMD EPYC).", "r²SCAN+rVV10 relaxation in VASP, 6 runs (99 to 102 atoms): 574 to 2,256 s each on 16 vCPUs (AMD EPYC).", "r²SCAN response to a field in VASP, 4 runs (99 to 102 atoms): 1,251 to 2,452 s each on 16 vCPUs (AMD EPYC, Intel Xeon).", "r²SCAN+rVV10 force constants in VASP, 4 runs (99 to 102 atoms): 910 to 1,318 s each on 16 vCPUs (AMD EPYC, Intel Xeon).", "r²SCAN+rVV10 elastic constants in VASP, 6 runs (99 to 102 atoms): 1,724 to 3,126 s each on 16 vCPUs (AMD EPYC, Intel Xeon).", "HSE06 levels in VASP, 4 runs (99 to 102 atoms): 169 to 245 s each on 16 vCPUs (AMD EPYC, Intel Xeon).", "r²SCAN optical spectrum in VASP, 4 runs (99 to 102 atoms): 414 to 782 s each on 16 vCPUs (AMD EPYC, Intel Xeon).", "r²SCAN response to a field in VASP (again, by damped steps, as the Born charges had missed their sum rule), 3 runs (99 to 102 atoms): 2,158 to 5,133 s each on 16 vCPUs (AMD EPYC)."]}